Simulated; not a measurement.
{"property": "capture of carriers at a defect's level", "host": "zinc-blende GaAs", "formula": "GaAs", "space_group": "F-43m", "defect": "an interstitial N", "symbol": "N_i", "level": "(0/-1)", "series": ["Capture at the levels of N_i in zinc-blende GaAs", "Capture at the (0/-1) level of N_i in zinc-blende GaAs, alone and with a neighbouring defect", "Capture at the (0/-1) level of interstitials in zinc-blende GaAs", "Capture at the (0/-1) level of interstitial N, in several hosts"], "method": "Every value is calculated by DFT, and not measured, in our plane-wave PAW DFT code. Each is under its method's name: the screened hybrid HSE06; DD-r²SCAN, which is r²SCAN with a share of 1/ε∞ = 0.086 of unscreened exact exchange; the middle-range hybrid HISS; or plain r²SCAN, whose gap is too narrow. The cell has 216 sites, on r²SCAN's lattice, with one mean-value k-point and smooth cutoffs centred on 480 eV (HSE06 and HISS) and 510 eV (DD-r²SCAN and r²SCAN). The defect's runs and the band edges take large frozen cores for As. Each charge's start came from a search of many sites, shapes and spins in r²SCAN and HSE06. HSE06 relaxed those starts. To find two states that a downhill path joins, one charge's structure is then given the other charge and relaxed. Each method relaxed both states at those spins, and followed each along the line through the minima, with closed shells kept unpolarised. Lower electronic states were searched for at both minima's structures, and not at the other points. The points take a looser SCF tolerance than the default, which moved a test's energy by under 0.2 meV. Where the carrier leaves its orbital on the defect, the difference of the two curves is extended as a straight line. Levels have Kumagai and Oba's correction (Phys. Rev. B 89, 195205), and count from that method's own band edges. The ions beyond the cell are added, as a second vibration that a point charge displaces, to the relaxation energies, Huang–Rhys factors, light, barriers and cross-sections. Cross-sections follow Alkauskas, Yan and Van de Walle (Phys. Rev. B 90, 075202), on each method's anharmonic curves. All take HSE06's electron–phonon coupling with the bands within 26 meV of the edge, uncorrected for the cell's charge, and a point charge's Sommerfeld factor at HSE06's harmonic mean mass. That analysis is by our own code. There is no spin–orbit coupling, dispersion term, vibrational entropy or narrowing of the gap by vibrations.", "lab_check": {"result": "This kind missed most of the marks that were set before it was compared with measurements. Only its levels passed. The figures are HSE06's, mostly for Si, Ge and GaN, and no gate oxide or silicon nitride was checked.", "levels": "Passed in HSE06 and DD-r²SCAN, and missed in the other two. 55 of 57 were found, and missed by 0.13 eV on average (10% of the gap), and by up to 0.67. DD-r²SCAN's missed by 0.13, HISS's by 0.18 and r²SCAN's by 0.28. Differences within a host missed by 0.14 eV, which is 90% of their mean size, though those over 0.2 eV had the right sign in 93% of pairs. The only three in oxides (Ga₂O₃ and ZnO) were all about 0.4 eV too shallow (34 to 71% of their depth). HSE06's gaps of GaN and AlN are 8% too narrow, and the other hybrids' 5 to 16% too wide. Oxides' gaps may be further off.", "relaxation_energies": "Missed. 20 were too large by 0.17 eV on average (53% of the measured mean), as an offset and not a factor, and the other hybrids' were larger still. In GaN about 0.07 eV of that comes from how the measured ones are defined. Changes within a host were good to 28%, and those over 0.1 eV had the right sign in 96% of pairs. Ten phonon energies were 37% too low, largely as they leave out the ions beyond the cell.", "light": "Missed. All 16 energies were too low, by 0.45 eV on average (17%; DD-r²SCAN's missed by 12% and HISS's by 11%) and by up to 1.3 in ZnO, though changes over 0.2 eV within a host all had the right sign. Ten widths in GaN were within 11% on average, but their order was unreliable.", "cross_sections": "Missed badly. 30 of 44 got a value. The 16 that release under three times their relaxation energy were off by a median factor of 10, and by up to 10⁵. The other 14 were off by a median factor of about 6,000, and by up to 10¹⁰ or more, nearly all too low, as were all 7 at attractive centres.", "barriers": "Missed. The cross-sections' own had a value for only 11, which missed by 0.02 eV on average, or as much as their size. Of the 16 classical barriers on the curves, 8 were under 0.1 eV, and the rest were 0.12 to 2.3 eV. So a high barrier or a small cross-section here doesn't show that the real capture is slow."}, "known_error": "A random sample, of 69 levels of 25 defects, was repeated in HSE06 in a cell about twice as large, at one k-point. In gaps over 2 eV the levels moved by 0.3% of the gap on average, the relaxation energies by 1.5% of their mean and the barriers by 5% of theirs. In narrower gaps those were 1.3%, 7% and 27%, the last mostly in a few cases. Cross-sections typically moved under twofold, but at worst by over 10⁵ (in Ge). By the later, fuller set of those repeats, about one in nine distances between the minima, and one in seven Huang–Rhys factors, moved by 10% or more. Searching 26 crossings in all coordinates changed their barriers by about 20% of their mean, and lowered 5 by over 0.1 eV. In a small cell, VASP's HSE06 repeated 172 sums of the two relaxation energies to 0.3% of their mean in the wider gaps, and to 0.5% in the narrower. In one more it ended in another electronic state, and was 55% higher. A barrier that rests on an extended curve is rough. Searching 47 defects again, with three times the random moves, found a state that was over 0.1 eV lower at 5 of their 154 stable charges (3%), all in oxides.", "definitions": "Q is the mass-weighted distance along the straight line from the higher charge's minimum (x = 0) to the lower's (x = 1). A charge's relaxation energy is its energy at the other's structure above its own minimum. Its phonon energy is from the cell's curvature along Q about that minimum, and its Huang–Rhys factor counts the phonons in its relaxation. A barrier on the curves is the least classical energy at which the two states meet, with the carrier at its band's edge. Tunnelling or a crossing off the line can make a real activation energy far lower, and a repulsive centre's field adds to it. Marcus's is (released − λ)²/4λ, for the mean relaxation energy λ, where the two are within twofold. A capture is inverted if it releases more than the final charge's relaxation energy. Light's energies are vertical ones, between the level and that band's edge. They're given where they lie in the gap and both charges keep the carrier on the defect, and don't show that it glows. A width is at half height, for a Gaussian. It takes one vibration along the line for all those in the cell, and so is narrower than they would give wherever soft and stiff ones both take part. A cross-section is for direct capture by many phonons alone, into one final structure, and is the coefficient over √(3kT/m), with the density-of-states mass. It leaves out capture through excited or hydrogen-like states, other vibrations, Auger capture and light, so a real one can be far larger. The carrier is taken to be in its band, though many oxides trap holes by themselves. A host's atom between the sites, with an empty site beside it, has sometimes just swung aside by about 1 Å, with its bonds whole. A small v is a vacancy.", "notes_with_values_in_HSE06_unless_they_name_another_method": ["Some of these results are doubtful; see the notes after them."], "band_gap_eV": {"HSE06": 1.35, "DD-r²SCAN": 1.35, "HISS": 1.72, "r²SCAN": 0.96}, "level_above_valence_band_eV": {"HSE06": 0.92, "DD-r²SCAN": 0.94, "HISS": 1.15, "r²SCAN": 0.71}, "distance_between_the_minima_u½Å": {"HSE06": 5.63, "DD-r²SCAN": 5.37, "HISS": 5.27, "r²SCAN": 5.45}, "longest_move_of_an_atom_Å": {"HSE06": 0.56, "DD-r²SCAN": 0.53, "HISS": 0.53, "r²SCAN": 0.54}, "part_of_each_relaxation_energy_from_ions_beyond_the_cell_eV": 0.01, "states": [{"charge": 0, "net_spin_μB": 1, "structure_in_HSE06": "One N lies between the sites, with 1 As at 1.78 Å and 2 Ga at 1.90 Å.", "relaxation_energy_eV": {"HSE06": 0.38, "DD-r²SCAN": 0.39, "HISS": 0.43, "r²SCAN": 0.35}, "phonon_energy_meV": {"HSE06": 9, "DD-r²SCAN": 10, "HISS": 11, "r²SCAN": 10}, "Huang_Rhys_factor": {"HSE06": 40.0, "DD-r²SCAN": 38.0, "HISS": 40.0, "r²SCAN": 36.0}}, {"charge": -1, "net_spin_μB": 0, "structure_in_HSE06": "One N lies between the sites, with 1 As at 1.84 Å and 2 Ga at 1.85 to 1.89 Å. Of the host's other atoms, these have drawn apart: As–Ga from 2.45 to 3.26 Å.", "relaxation_energy_eV": {"HSE06": 0.45, "DD-r²SCAN": 0.44, "HISS": 0.45, "r²SCAN": 0.42}, "phonon_energy_meV": {"HSE06": 17, "DD-r²SCAN": 17, "HISS": 17, "r²SCAN": 17}, "Huang_Rhys_factor": {"HSE06": 27.0, "DD-r²SCAN": 25.0, "HISS": 25.0, "r²SCAN": 25.0}}], "electron_capture": {"reaction": "N_i(0) + e⁻ → N_i(-1)", "centre": "neutral", "energy_released_eV": {"HSE06": 0.43, "DD-r²SCAN": 0.41, "HISS": 0.57, "r²SCAN": 0.25}, "barrier_rests_on_an_extended_curve_in": "HISS", "barrier_on_the_curves_eV": {"HSE06": 0.0, "DD-r²SCAN": 0.0, "HISS": 0.07, "r²SCAN": 0.03}, "Marcus's_barrier_eV": {"HSE06": 0.0, "DD-r²SCAN": 0.0, "HISS": 0.01, "r²SCAN": 0.01}, "emitted_light_eV": {"HISS": 0.13}, "its_width_at_0_K_eV": {"HISS": 0.08}, "absorbed_light_that_frees_the_carrier_eV": {"HSE06": 0.81, "DD-r²SCAN": 0.8, "HISS": 1.01, "r²SCAN": 0.6}, "direct_multiphonon_cross_section_at_300_K_cm²": {"HSE06": 2.6e-15, "DD-r²SCAN": 2.5e-15, "HISS": 3.7e-16, "r²SCAN": 1.7e-16}, "its_range_among_the_hybrids_in_decades": 0.8, "in_HSE06": {"coupling_eV_per_u½Å": 0.004, "coupling_taken_at": "N_i(-1)", "Sommerfeld_factor_at_300_K": 1.0, "coefficient_at_300_K_cm³_per_s": 1.2e-07, "cross_section_cm²": {"150 K": 5e-15, "450 K": 1.8e-15}, "its_activation_energy_near_300_K_eV": -0.02}}, "hole_capture": {"reaction": "N_i(-1) + h⁺ → N_i(0)", "centre": "attractive", "energy_released_eV": {"HSE06": 0.92, "DD-r²SCAN": 0.94, "HISS": 1.15, "r²SCAN": 0.71}, "barrier_rests_on_an_extended_curve_in": "HSE06, DD-r²SCAN and r²SCAN", "barrier_on_the_curves_eV": {"HSE06": "0.3 to 0.8, by where the extension begins", "DD-r²SCAN": "0.3 to 0.8, by where the extension begins", "HISS": "not found, as the level stops moving", "r²SCAN": 0.2}, "Marcus's_barrier_eV": {"HSE06": 0.15, "DD-r²SCAN": 0.17, "HISS": 0.28, "r²SCAN": 0.07}, "emitted_light_eV": {"HSE06": 0.54, "DD-r²SCAN": 0.54, "HISS": 0.71, "r²SCAN": 0.35}, "its_width_at_0_K_eV": {"HSE06": 0.14, "DD-r²SCAN": 0.15, "HISS": 0.16, "r²SCAN": 0.14}, "absorbed_light_that_frees_the_carrier_eV": {"HISS": 1.59}, "doubts_on_the_cross_section": "An attractive centre often captures much faster through its hydrogen-like states.", "direct_multiphonon_cross_section_at_300_K_cm²": {"r²SCAN": 1.3e-16}, "in_HSE06": {"coupling_eV_per_u½Å": 0.0051, "coupling_taken_at": "N_i(0)", "Sommerfeld_factor_at_300_K": 4.5}}, "agreement_between_methods": {"the_level_lies": {"in the gap's upper half": "HSE06, DD-r²SCAN, HISS and r²SCAN"}, "the_electron's_capture_is": {"not inverted": "HSE06, DD-r²SCAN and r²SCAN", "inverted": "HISS"}, "the_hole's_capture_is": {"inverted": "HSE06, DD-r²SCAN, HISS and r²SCAN"}, "range_of_λ_among_the_hybrids_as_percent_of_its_mean": 6}, "atoms_in_HSE06": {"orbital_that_takes_the_carrier": "By Löwdin's projections at x = 0.4 and one k-point, which can make like atoms differ, it has 58% on As1 (mostly p) and 5% on N1 (mostly p), and 6% on the half of the atoms that is furthest from the defect.", "bonds_and_near_distances_that_change_most_Å_from_0_to_-1": ["Ga1–As1 3.001 → 2.692", "As1–Ga2 3.001 → 3.257", "As1–N1 1.782 → 1.836", "Ga2–N1 1.898 → 1.853", "Ga1–As2 2.566 → 2.610", "As1–Ga4 2.410 → 2.369"], "columns": "atom | place at x = 0, in Å from the defect's middle | move to x = 1, in Å | moments at x = 0 and 1, in μB | Bader charges likewise", "nearest_atoms": ["N1 | 0.00 0.00 0.00 | -0.03 -0.01 0.01 | 0.07 0.00 | -1.57 -1.57", "As1 | 1.78 0.00 0.00 | -0.06 0.40 0.39 | 0.57 0.00 | 0.17 -0.05", "Ga1 | -0.62 1.27 1.26 | -0.06 -0.02 -0.02 | 0.02 0.00 | 1.10 1.13", "Ga2 | -0.62 -1.26 -1.27 | 0.07 0.01 0.01 | 0.02 0.00 | 1.10 1.13", "Ga3 | 2.72 -1.57 1.57 | -0.02 0.07 -0.14 | 0.02 0.00 | 0.79 0.77", "Ga4 | 2.72 1.57 -1.57 | -0.03 -0.14 0.06 | 0.02 0.00 | 0.79 0.76", "As2 | 1.00 2.68 2.67 | -0.07 0.03 0.04 | 0.01 0.00 | -0.81 -0.74"]}, "curves_in_HSE06": {"columns": "x | Q in u½Å | the cell's energy in eV above its own minimum, of N_i(0) | of N_i(-1). Brackets mark a point that the curve leaves out, as one charge's electrons are changing their state there or before it, and a dash one that wasn't obtained.", "points": ["-1.81 | -10.17 | 2.456 | –", "-1.37 | -7.71 | 1.396 | –", "-1.03 | -5.77 | 0.701 | (0.856)", "-0.54 | -3.02 | 0.142 | (0.501)", "0.00 | 0.00 | 0.000 | 0.440", "0.20 | 1.13 | 0.012 | 0.367", "0.40 | 2.25 | 0.046 | 0.256", "0.60 | 3.38 | 0.111 | 0.135", "0.80 | 4.50 | 0.215 | 0.038", "1.00 | 5.63 | 0.368 | 0.000", "1.39 | 7.84 | (0.835) | 0.187", "1.69 | 9.53 | (1.227) | 0.612", "2.04 | 11.45 | – | 1.387", "2.42 | 13.62 | – | 2.553"]}, "host_crystal": {"primitive_cell_Å": ["2.8340 -2.8341 0.0000", "-2.8340 0.0000 -2.8340", "2.8340 2.8341 0.0000"], "supercell_matrix": [[3, 6, 3], [3, 0, 3], [3, 0, -3]], "nearest_image_Å": 17, "means_over_directions_in_r²SCAN": {"optical_permittivity": 11.67, "static_permittivity": 13.6, "mean_longitudinal_optical_phonon_meV": 36}, "masses_of_one_band_and_valley_in_HSE06": {"electron": {"density_of_states": 0.061, "harmonic_mean": 0.061}, "hole": {"density_of_states": 0.58, "harmonic_mean": 0.13}}}, "notes_on_the_results": {"notes_with_values_in_HSE06_unless_they_name_another_method": ["In HSE06 and DD-r²SCAN the range of the hole's barrier includes an extension from a point at which two orbitals seem to mix, which tends to be too high.", "In HISS the level stops moving along the line before it reaches the valence band. An excited state, which an extended curve may follow, or other motions could still take it there, so this doesn't show that holes are captured slowly.", "In this host bonds that should be equal can come out slightly unequal. "]}, "run_times": ["HSE06 relaxation and search for lower electronic states in our DFT code, 3 runs (217 atoms): 44 to 60 s each on one H100.", "HSE06 in our DFT code: both charges' relaxations, the points of both curves, and the searches for lower electronic states (217 atoms): 478 s on one H100.", "HSE06 relaxation of the perfect supercell, and band edges in the primitive cell, in our DFT code (216 atoms): 14 s on one H200.", "HSE06 electron–phonon couplings with the band edges in our DFT code (217 atoms): 487 s on one H100.", "DD-r²SCAN in our DFT code: both charges' relaxations, the points of both curves, and the searches for lower electronic states (217 atoms): 527 s on one H100.", "DD-r²SCAN relaxation of the perfect supercell, and band edges in the primitive cell, in our DFT code (216 atoms): 17 s on one H100.", "HISS in our DFT code: both charges' relaxations, the points of both curves, and the searches for lower electronic states (217 atoms): 574 s on one H100.", "HISS relaxation of the perfect supercell, and band edges in the primitive cell, in our DFT code (216 atoms): 37 s on one H100.", "r²SCAN in our DFT code: both charges' relaxations, the points of both curves, and the searches for lower electronic states (217 atoms): 3,645 s on 32 vCPUs (AMD EPYC 9755).", "r²SCAN relaxation of the perfect supercell, and band edges in the primitive cell, in our DFT code (216 atoms): 69 s on 32 vCPUs (AMD EPYC 9755)."]}